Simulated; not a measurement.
{"formula": "HfMoN", "space_group": "P4/nmm", "property": "relaxed structure and formation energy", "method": {"name": "r²SCAN", "program": "dft", "known_error": "On compounds other than oxides and halides in our tests, it missed measured formation enthalpies by 0.06 eV per atom and volumes by 1.6% on average. Its competing phases and elements may have used one too. Put on one zero, their energies agreed within 0.13 meV per atom in nine of ten, but about one magnetic run in fifty ended in another state."}, "notes": ["A learned potential took the relaxation's first steps, and DFT finished it. No distortion of lower symmetry was looked for, except any that an order of spins or orbitals brings, so the crystal may be unstable against one.", "The values with spin–orbit coupling rest on a further run, with no atom moved. All the others leave it out.", "The hull is built from a list of measured and predicted phases of these elements, in the same method. Most of those were relaxed by a learned potential and then loosely by DFT, which in a few left the potential's cell as it was.", "In our tests the cohesive energies of 22 transition metals missed by 0.4 eV per atom on average, and a compound carries its elements' errors in proportion.", "The states at the Fermi level are averaged over about 0.1 eV.", "The formation energy is relative to hcp Hf, bcc Mo and N₂ molecules.", "Our list of phases has no other structure of this formula, so none was compared."], "structure": {"origin_choice": 2, "cell": {"a": 3.178, "c": 7.807}, "sites": [["Hf", "2c", 0.25, 0.25, 0.1583], ["Mo", "2c", 0.25, 0.25, 0.5854], ["N", "2c", 0.25, 0.25, 0.8701]], "relaxed_in": "r²SCAN", "before_relaxation": {"source": "a calculated one from the Alexandria database", "space_group": "P4/nmm", "origin_choice": 2, "cell": {"a": 3.192, "c": 7.829}, "sites": [["Hf", "2c", 0.25, 0.25, 0.1559], ["Mo", "2c", 0.25, 0.25, 0.5864], ["N", "2c", 0.25, 0.25, 0.8699]]}}, "values": {"formation_energy_eV_per_atom": -1.277, "energy_above_hull_meV_per_atom": 35, "cohesive_energy_eV_per_atom": 6.87, "band_gap_eV": 0.0, "states_at_fermi_level_per_eV_per_atom": 0.35, "unenhanced_sommerfeld_coefficient_mJ_per_K2_per_mol_of_atoms": 0.82, "density_g_per_cm3": 12.15, "volume_Å3_per_atom": 13.14, "magnetic_order": "none", "formation_energy_with_spin_orbit_eV_per_atom": -1.273, "band_gap_with_spin_orbit_eV": 0.0, "states_at_fermi_level_with_spin_orbit_per_eV_per_atom": 0.35, "dimensions_of_bonding": 3, "is_polar": false, "nearest_neighbours_Å": {"Mo–N": 2.22, "Hf–N": 2.25}, "neighbours": {"Hf": "5 N (1 at 2.25 and 4 at 2.26 Å), 5 Mo (4 at 3.01 and 1 at 3.33 Å) and 8 Hf (4 at 3.18 and 4 at 3.34 Å)", "Mo": "1 N at 2.22 Å, 8 Mo (4 at 2.61 and 4 at 3.18 Å) and 5 Hf (4 at 3.01 and 1 at 3.33 Å)", "N": "1 Mo at 2.22 Å and 5 Hf (1 at 2.25 and 4 at 2.26 Å) [NMoHf₅ octahedron, angles 84 to 96°]"}, "lowest_mixture_of_other_formulas": [{"formula": "Hf3Mo2N3", "space_group": "I4/mmm", "share_of_atoms": 0.889, "formation_energy_eV_per_atom": -1.476, "structure_is_from": "our own calculations"}, {"formula": "Mo", "share_of_atoms": 0.111}], "energy_above_that_mixture_meV_per_atom": 35}, "notes_on_the_results": {"notes": ["The relaxed crystal is itself among the listed phases, one from Alexandria.", "No lower state came from starting with parallel spins."]}, "run_times": {"relaxation_and_ground_state": ["The learned potential PET-MAD, first guess at the structure, which DFT may not use (6 atoms): 10 s on 4 vCPUs (AMD EPYC).", "r²SCAN single point, 5 runs (6 atoms): from 7 s (100 k-points, spin-polarised) to 10 s (1,152 k-points) on 4 vCPUs (AMD EPYC), summing to 41 s.", "r²SCAN relaxation (6 atoms, 486 k-points, 8 steps): 13 s on 4 vCPUs (AMD EPYC).", "r²SCAN relaxation (6 atoms, 1,152 k-points, 7 steps): 10 s on 16 vCPUs (AMD EPYC).", "r²SCAN single point with band energies (6 atoms, 576 k-points, bands at 256 k-points): 11 s on 4 vCPUs (AMD EPYC).", "r²SCAN single point with density of states (6 atoms, 324 k-points, 2,592-point k-mesh for the density of states): 9 s on 4 vCPUs (AMD EPYC).", "r²SCAN+SOC single point with density of states (6 atoms, 324 k-points, 2,592-point k-mesh for the density of states): 12 s on 16 vCPUs (AMD EPYC).", "Together these used 11 vCPU-minutes."]}}